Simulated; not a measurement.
{"formula": "Rb2LiVBr6", "space_group": "C2/m", "property": "electric field gradients and quadrupole couplings", "method": {"name": "r²SCAN+U+rVV10 (U = 1 eV on V)", "program": "dft", "known_error": "In our tests on 74 crystals, none a known magnet or with a U, 83 quadrupole couplings lay typically 10% from the measured ones, but small ones can be far off, and in four salts with nearly degenerate d orbitals Fe's Mössbauer splittings were mostly 1.6 to 3 times too large."}, "notes": ["The gradients are for atoms at rest. Vzz is the tensor's principal value of largest size. A coupling is the size of eQVzz/h, for the isotope's tabulated quadrupole moment Q (Stone, IAEA, INDC(NDS)-0833, 2021). A site's number counts its element's sites in the structure's order.", "The gradients are those of the magnetic state, whose order, uneven filling of the orbitals or slight distortion can give a site a gradient or an asymmetry that the structure's symmetry forbids. Where it makes a site's atoms differ, the largest is given. An NQR line leaves out the hyperfine field of that order, which would split it.", "The remaining notes are on the crystal's structure and ground state.", "In our tests on five chlorides and bromides, the gap in r²SCAN with a U was up to 1.5 eV too narrow.", "r²SCAN+U+rVV10 can choose the wrong magnetic order, or give one to a crystal that really has none.", "With a U, an order of the d orbitals can distort a crystal far more than it really does."], "caution": "The crystal's structure or ground state is in some doubt; see the notes after the results.", "structure": {"cell": {"a": 12.657, "b": 7.33, "c": 6.323, "beta": 94.07}, "sites": [["Rb", "4i", 0.3307, 0, 0.2603], ["Li", "2a", 0, 0, 0], ["V", "2c", 0, 0, 0.5], ["Br", "4i", 0.1646, 0, 0.7613], ["Br", "8j", 0.0812, 0.2452, 0.2766]], "relaxed_in": "r²SCAN+U+rVV10 (U = 1 eV on V)", "starting_structure": "a calculated one, made by putting other elements into a structure from the Materials Project or the Crystallography Open Database and relaxing it with the learned potential PET-OMat"}, "values": {"sites": {"Rb": {"Vzz_1e21_V_per_m2": 1.59, "asymmetry": 0.15, "isotope": "87Rb", "quadrupole_coupling_size_MHz": 5.12, "highest_NQR_line_MHz": 2.57}, "Li": {"Vzz_1e21_V_per_m2": 0.025, "asymmetry": 0.07, "isotope": "7Li", "quadrupole_coupling_size_MHz": 0.024, "highest_NQR_line_MHz": 0.012}, "V": {"Vzz_1e21_V_per_m2": 7.1, "asymmetry": 0.42, "isotope": "51V", "quadrupole_coupling_size_MHz": 8.93, "highest_NQR_line_MHz": 1.88}, "Br1": {"Vzz_1e21_V_per_m2": 18.7, "asymmetry": 0.33, "Vzz_axis": "towards a neighbouring V", "isotope": "79Br", "quadrupole_coupling_size_MHz": 140, "highest_NQR_line_MHz": 71.2}, "Br2": {"Vzz_1e21_V_per_m2": 17.9, "asymmetry": 0.07, "Vzz_axis": "towards a neighbouring V", "isotope": "79Br", "quadrupole_coupling_size_MHz": 133, "highest_NQR_line_MHz": 66.7}}}, "ground_state": {"method": "r²SCAN+U+rVV10", "program": "dft", "energy_above_hull_meV_per_atom": 0, "magnetic_order": "antiferromagnetic"}, "notes_on_the_results": {"notes": ["By Löwdin's projections, Br1's p orbital along the axis of Vzz holds 1.75 electrons, and the two across it 1.92 each on average; Br2's p orbital along the axis of Vzz holds 1.74 electrons, and the two across it 1.92 each on average. These counts move charge from anions to cations, so they compare only between sites with like neighbours, and to about 0.03 electron. In our tests an imbalance of under 0.2 electron followed the gradient poorly.", "The remaining notes are on the crystal's structure and ground state.", "The crystal's relaxation began in space group P-3m1 with 10 atoms in the primitive cell, and didn't keep that symmetry.", "The electrons with a U may settle in several states, and this is the lowest that a search found in this cell."]}, "run_times": {"this_property": ["r²SCAN+U+rVV10 single point with electric field gradients (20 atoms, 72 k-points, spin-polarised): 68 s on 16 vCPUs (Intel Xeon).", "r²SCAN+U+rVV10 single point (20 atoms, 72 k-points, spin-polarised): 69 s on 16 vCPUs (Intel Xeon).", "Together these used 37 vCPU-minutes."]}}